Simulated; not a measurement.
{"formula": "LaScAu4In2", "space_group": "R-3m", "property": "Bader charges", "method": {"name": "r²SCAN, with Bader's analysis of the density", "program": "our DFT code", "known_error": "In our tests on over 100 crystals, our DFT code's and VASP's mean charges of an element differed by 0.01 e in the median, and by about 0.3 e at most, in perchlorates, where our DFT code's match a calculation with all the electrons."}, "notes": ["Sites are numbered by element in the order of the structure's list, and are given only where an element's atoms differ by 0.05 e or more.", "A Bader charge is not an oxidation state: in a salt it's usually smaller, and in an alloy it also counts how the atoms share the space.", "Our own script averages the atoms' charges, and gives any maximum of the density on a bond between two like atoms of a non-metal or metalloid to those atoms.", "Electrons between the atoms, as in an electride, count as an atom's unless the density has a maximum there.", "The values leave out spin–orbit coupling."], "values": {"mean_charges_e": {"La": 1.61, "Sc": 1.67, "Au": -1.05, "In": 0.45}, "charges_of_unlike_sites_e": {"Au1": -0.99, "Au2": -1.1}, "mean_basin_volumes_Å3": {"La": 21.2, "Sc": 10.7, "Au": 25.1, "In": 19.5}}, "structure": {"cell": {"a": 4.81, "c": 25.669}, "sites": [["La", "3a", 0, 0, 0], ["Sc", "3b", 0, 0, 0.5], ["Au", "6c", 0, 0, 0.1343], ["Au", "6c", 0, 0, 0.3912], ["In", "6c", 0, 0, 0.2463]], "relaxed_in": "r²SCAN", "starting_structure": "a calculated one from the Alexandria database"}, "ground_state": {"method": "r²SCAN", "program": "our DFT code", "energy_above_hull_meV_per_atom": 36, "magnetic_order": "none"}, "run_times": {"this_property": ["Our DFT code, r²SCAN single point with Bader charges (8 atoms, 500 k-points): 24 s on 4 vCPUs (AMD EPYC)."]}}